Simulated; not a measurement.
{"formula": "In2CrSe4", "space_group": "Imma", "property": "magnetic moments under pressure", "method": {"name": "r²SCAN+rVV10, from cells of slightly less and more volume with the shape and atoms relaxed, at 0 K", "program": "dft", "known_error": "In our tests of r²SCAN on three strongly magnetic metals, the net moment's fall with pressure was within 12% of the measured one in two of them, but three times too small in YFe₂, and in 29 crystals whose d ln m/d ln V was 1 or more, another meta-GGA found no magnetic order in half, and typically differed by a factor of two in the rest."}, "notes": ["The remaining notes are on the crystal's structure and ground state.", "Without a U, r²SCAN+rVV10 can turn an insulating sulfide or selenide with moments into a metal, as r²SCAN did GaV₄S₈ in our tests, though most such metals had no gap in HSE06 either.", "r²SCAN+rVV10 can give a metal moments that are too large, or that the real one lacks, and can choose the wrong order."], "structure": {"cell": {"a": 7.904, "b": 8.06, "c": 10.971}, "sites": [["In", "4a", 0, 0, 0], ["In", "4e", 0, 0.25, 0.6344], ["Cr", "4c", 0.25, 0.25, 0.25], ["Se", "8h", 0, 0.0362, 0.2476], ["Se", "8i", 0.2362, 0.25, 0.0141]], "relaxed_in": "r²SCAN+rVV10", "starting_structure": "a calculated one from the Alexandria database"}, "values": {"log_moment_slope_with_log_volume": 0.32, "hydrostatic_bulk_modulus_GPa": 61.7}, "ground_state": {"method": "r²SCAN+rVV10", "program": "dft", "energy_above_hull_meV_per_atom": 37, "magnetic_order": "ferromagnetic"}, "notes_on_the_results": {"notes": ["With 2% less and more volume (steps of 0.02 in ln V), and the shape and atoms relaxed, in the same magnetic order, the pressure changes by +1.28 and −1.19 GPa, which is a bulk modulus of 61.7 GPa. Each 1% of volume changes a by 0.35%, b by 0.18% and c by 0.47%.", "The integral of the spin density's size, which is 0.61 μB per atom, changes by −0.65% when squeezed and by +0.62% when stretched, so d ln m/d ln V is 0.32. The net moment changes by −0.009 and +0.004 μB per formula unit."]}, "run_times": {"this_property": ["r²SCAN+rVV10 relaxation in a fixed cell, 6 runs (14 atoms, 288 k-points, spin-polarised): from 35 s (3 steps) to 89 s (4 steps) on 16 vCPUs (Intel Xeon), summing to 6.9 min."]}}